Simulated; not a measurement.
{"material": "amorphous SiO₂/largely crystalline HfO₂ with an oxide layer of 75% Dy and 25% Nb", "family": "dipole layers between amorphous silica and largely crystalline hafnia", "design": {"dopant": "Dy", "codopant": "Nb", "share": 25}, "added_cations_1e14_per_cm2": {"Dy": 5.44, "Nb": 1.81}, "method": "Learned potentials made this structure. NEP89 quenched the two films, and PET-MAD relaxed them, and then, with every mass set to 25 u, melted the middle of the stack at 5000 K, held it at 3200 K for 4.5 ps, cooled it to 1400 K in 9 ps and then to 100 K, and relaxed it. r²SCAN in our DFT code at 500 eV (PAW, Γ point, dipole correction) then relaxed it for up to 12 steps, towards 0.12 eV/Å. Atoms tagged 0 stayed where the potentials put them, and those tagged 2 moved as one body. The undoped stacks' and crystalline oxides' values were calculated beforehand in our DFT code, with the same PAW files. A threshold shift is the vacuum step of a blank, which is the same stack with a layer of HfO₂, less this stack's. The learned potential is poor for open 4f shells, so it melted Y in place of Dy, and only the DFT relaxation tells the two apart. There Dy is trivalent, with its 4f electrons held in the core, so their levels are left out of the gap.", "check_against_measurements": "This method missed its check: for six elements, differences between mean shifts were 0.32 V off, where 0.25 was allowed and predicting no change gives 0.44. That supports a large change's direction, and not its size. The other quantities are unchecked. Measured with Dy alone, in other stacks: about −0.25 V from a 1 nm cap, of which an unknown share reached the interface (Van Elshocht et al., Journal of Vacuum Science and Technology B 27, 209, 2009). No measured shift was compared for Nb.", "limits": "There is no silicon channel, gate metal or fixed charge, and the layer was put at the interface by hand. The potentials have no explicit long-range electrostatics. PET-MAD's energies favour large dipoles more than r²SCAN's do, so it probably exaggerates differences between layers. The slab's free faces can set its gap. The melt's height is fixed by an assumed volume for each oxide, which the added thickness mostly repeats.", "note": "This is one small glass. Its step scatters from glass to glass by 0.6 to 1.2 V, depending on the layer, so only the mean of many is a prediction. A state's shares are as our DFT code divides it among the atoms, and another division would give other shares.", "caution": "Some of these results are doubtful; see the notes after them.", "zero_of_the_shifts": "The blank only adds HfO₂ to HfO₂, which should shift nothing, yet its vacuum step lies 0.26 ± 0.05 V from that of the stack with no layer, for an unknown cause. So the zero of these shifts is unsure by about that much, and those from the blank were mostly more negative than the measured ones.", "threshold_shift_of_all_cells_V": {"mean": -0.32, "standard_error": 0.066, "cells": 128, "mean_from_the_stack_with_no_layer": -0.056}, "r2SCAN": {"vacuum_step_hafnia_less_silica_eV": -1.323, "slab_gap_eV": 2.962, "highest_filled_state_shares": {"O": 0.96, "Si": 0.0, "Hf": 0.04, "Dy": 0.0, "Nb": 0.0}, "lowest_empty_state_shares": {"O": 0.33, "Si": 0.0, "Hf": 0.08, "Dy": 0.01, "Nb": 0.57}, "threshold_shift_V": -0.1, "largest_force_left_eV_per_angstrom": 0.081, "dopants": {"Dy": {"effective_coordination_number": 5.1, "oxygen_bond_angstrom": 2.235, "share_of_its_oxygens_on_Si": 0.36, "share_of_its_oxygens_on_Hf": 0.68}, "Nb": {"effective_coordination_number": 4.27, "oxygen_bond_angstrom": 1.881, "share_of_its_oxygens_on_Si": 0.11, "share_of_its_oxygens_on_Hf": 0.78}}, "Si_O_Si_bridges": 43, "oxygens_on_one_Si": 10, "O_O_bonds": 0}, "structure_from_the_learned_potentials": {"cell_angstrom": [10.5, 10.5, 30.0], "elements": "O O Si O O O O O O Si Si O Si Si Si O O O Si O O O Si O O O Si Si O O Si O O O Si O Si O O Si O O O O O Si O Si O Si Si O O Si Si Si O O O O O Si O O O O Si Si O O O O Hf Hf O Hf O O Hf O Hf O O Hf Hf O Hf O Hf O O O O O O Hf O O O O O Hf O Hf O O Hf Hf O O Hf O O O O O O O O O Hf O O O O Hf O O Hf Hf Hf O O Hf O Hf Hf O O O O O Hf O Dy O O O Nb O Nb O O O O Dy O Dy Dy O O O Dy O O Dy", "tags": "1000010001111101010001000001111010010001110111011001110010010001001010101112121211112221212222111111221111212121222121221211221211112222222211221111111111111111111111", "positions_angstrom": [[5.158, 4.346, 10.431], [2.27, 1.735, 8.655], [4.449, 5.534, 6.458], [8.019, 7.15, 5.465], [8.524, 3.012, 6.69], [10.444, 7.054, 10.616], [5.318, 6.712, 5.717], [0.569, 9.319, 8.905], [6.514, 10.289, 7.955], [2.933, 0.799, 9.799], [4.092, 9.096, 12.799], [5.974, 8.684, 10.141], [1.584, 5.984, 15.018], [0.697, 1.152, 11.99], [6.81, 8.898, 8.773], [1.314, 2.779, 16.55], [5.598, 1.404, 6.092], [8.347, 9.049, 9.385], [6.651, 0.181, 6.357], [6.735, 7.722, 7.663], [9.37, 0.597, 8.109], [5.461, 8.268, 12.778], [8.494, 4.187, 7.802], [1.124, 5.967, 8.581], [9.398, 8.479, 7.156], [2.342, 7.92, 7.434], [1.857, 1.486, 7.068], [9.718, 3.407, 10.434], [4.312, 1.448, 10.301], [2.379, 5.98, 10.826], [7.377, 3.055, 12.332], [7.057, 4.287, 8.503], [6.395, 4.302, 12.804], [2.818, 5.676, 6.364], [5.484, 4.293, 8.847], [4.208, 5.76, 12.596], [4.62, 2.615, 6.59], [8.17, 0.663, 5.92], [8.886, 5.684, 7.386], [6.507, 8.004, 11.553], [4.439, 0.085, 12.398], [6.433, 6.412, 11.262], [1.88, 10.378, 6.836], [2.99, 8.184, 12.032], [10.274, 1.996, 10.97], [0.894, 5.882, 10.169], [4.791, 5.529, 8.053], [2.836, 6.561, 12.234], [7.901, 8.474, 12.096], [1.972, 9.331, 8.069], [1.638, 6.504, 7.114], [8.238, 3.599, 11.062], [1.037, 1.826, 13.455], [5.51, 5.198, 11.771], [9.27, 1.555, 6.786], [6.573, 7.714, 6.043], [10.358, 10.361, 12.497], [0.367, 1.914, 6.508], [4.869, 4.063, 5.858], [6.403, 1.825, 11.9], [4.868, 2.918, 8.192], [9.285, 6.987, 6.504], [3.149, 9.836, 9.061], [4.879, 7.935, 16.313], [9.59, 3.572, 8.83], [6.321, 9.27, 5.571], [4.794, 1.572, 11.846], [9.541, 9.507, 8.412], [1.974, 0.673, 11.111], [3.066, 2.214, 6.27], [0.326, 4.502, 10.827], [0.346, 6.641, 6.112], [4.854, 5.669, 19.959], [8.323, 1.367, 20.288], [9.974, 8.357, 14.382], [3.124, 0.748, 22.998], [6.468, 0.808, 20.914], [8.373, 9.839, 22.519], [4.87, 1.74, 19.685], [6.622, 7.434, 24.532], [7.292, 3.795, 18.457], [6.146, 10.489, 15.892], [9.929, 6.324, 20.747], [10.415, 9.464, 18.123], [10.123, 5.995, 23.009], [3.119, 4.621, 24.483], [8.377, 3.331, 24.105], [7.331, 8.662, 19.971], [4.875, 8.582, 24.103], [6.613, 6.137, 20.871], [1.375, 7.111, 22.716], [4.872, 1.866, 22.712], [4.874, 7.114, 22.714], [3.121, 9.872, 24.466], [7.973, 6.253, 15.511], [7.703, 0.472, 17.047], [2.711, 4.877, 15.287], [10.195, 1.041, 20.94], [1.19, 0.424, 18.914], [6.764, 3.915, 16.486], [10.122, 7.434, 24.532], [3.124, 5.994, 23.009], [9.5, 7.549, 18.138], [1.278, 6.65, 20.193], [4.405, 5.71, 18.007], [8.364, 2.743, 13.544], [6.623, 5.998, 23.006], [2.286, 1.039, 17.234], [10.127, 2.181, 24.525], [0.794, 3.313, 19.369], [8.374, 8.585, 24.104], [6.862, 1.741, 18.461], [8.378, 4.59, 22.526], [1.378, 1.865, 22.707], [1.369, 9.837, 22.518], [3.31, 1.076, 20.924], [6.626, 9.877, 24.475], [4.482, 7.732, 19.68], [4.879, 9.838, 22.52], [10.128, 4.623, 24.483], [1.497, 1.706, 20.351], [3.124, 2.178, 24.532], [8.936, 0.164, 18.746], [3.022, 5.847, 20.821], [4.869, 4.587, 22.526], [4.873, 3.33, 24.107], [3.229, 9.685, 17.285], [6.624, 4.624, 24.477], [5.508, 9.206, 20.452], [8.177, 6.928, 19.797], [9.546, 7.299, 15.966], [5.548, 3.709, 19.593], [8.372, 7.114, 22.715], [10.125, 0.746, 22.999], [6.623, 2.184, 24.528], [1.374, 8.581, 24.103], [6.623, 0.748, 23.0], [3.126, 7.431, 24.535], [10.123, 9.875, 24.474], [8.375, 1.865, 22.712], [0.057, 5.38, 15.393], [1.462, 5.715, 18.393], [1.376, 3.33, 24.105], [1.374, 4.586, 22.524], [9.929, 8.272, 12.188], [8.497, 3.224, 19.919], [4.006, 2.641, 12.737], [8.869, 9.367, 16.481], [4.447, 9.747, 15.852], [0.765, 10.327, 16.488], [0.66, 4.103, 17.74], [1.538, 7.264, 16.036], [3.53, 1.162, 15.648], [9.331, 4.16, 17.525], [8.79, 1.617, 15.967], [3.092, 7.466, 17.683], [7.148, 5.871, 18.396], [2.754, 2.837, 14.386], [10.023, 0.128, 14.72], [1.405, 8.287, 19.157], [3.197, 2.161, 18.648], [5.038, 10.382, 19.004], [8.6, 3.909, 15.303], [3.531, 9.2, 14.318], [1.699, 6.393, 13.413], [5.981, 5.988, 16.457]]}, "structure_after_r2SCAN": {"cell_angstrom": [10.5, 10.5, 30.0], "elements": "O O Si O O O O O O Si Si O Si Si Si O O O Si O O O Si O O O Si Si O O Si O O O Si O Si O O Si O O O O O Si O Si O Si Si O O Si Si Si O O O O O Si O O O O Si Si O O O O Hf Hf O Hf O O Hf O Hf O O Hf Hf O Hf O Hf O O O O O O Hf O O O O O Hf O Hf O O Hf Hf O O Hf O O O O O O O O O Hf O O O O Hf O O Hf Hf Hf O O Hf O Hf Hf O O O O O Hf O Dy O O O Nb O Nb O O O O Dy O Dy Dy O O O Dy O O Dy", "tags": "1000010001111101010001000001111010010001110111011001110010010001001010101112121211112221212222111111221111212121222121221211221211112222222211221111111111111111111111", "positions_angstrom": [[5.19, 4.345, 10.432], [2.27, 1.735, 8.655], [4.449, 5.534, 6.458], [8.019, 7.15, 5.465], [8.524, 3.012, 6.69], [10.543, 7.084, 10.663], [5.318, 6.712, 5.717], [0.569, 9.319, 8.905], [6.514, 10.289, 7.955], [2.962, 0.804, 9.792], [4.188, 9.082, 12.797], [5.979, 8.663, 10.14], [1.74, 5.9, 15.014], [0.775, 1.178, 12.025], [6.81, 8.898, 8.773], [1.566, 2.652, 16.606], [5.598, 1.404, 6.092], [8.345, 9.049, 9.378], [6.651, 0.181, 6.357], [6.735, 7.722, 7.663], [9.37, 0.597, 8.109], [5.548, 8.24, 12.779], [8.494, 4.187, 7.802], [1.124, 5.967, 8.581], [9.398, 8.479, 7.156], [2.342, 7.92, 7.434], [1.857, 1.486, 7.068], [9.767, 3.422, 10.433], [4.354, 1.435, 10.286], [2.45, 5.98, 10.814], [7.442, 3.058, 12.341], [7.057, 4.287, 8.503], [6.446, 4.295, 12.796], [2.818, 5.676, 6.364], [5.484, 4.293, 8.847], [4.3, 5.77, 12.571], [4.62, 2.615, 6.59], [8.17, 0.663, 5.92], [8.886, 5.684, 7.386], [6.569, 7.993, 11.533], [4.56, 0.054, 12.365], [6.536, 6.398, 11.25], [1.88, 10.378, 6.836], [3.07, 8.183, 12.04], [10.344, 2.034, 11.022], [0.956, 5.901, 10.175], [4.791, 5.529, 8.053], [2.926, 6.556, 12.219], [7.954, 8.513, 12.05], [1.972, 9.331, 8.069], [1.638, 6.504, 7.114], [8.302, 3.628, 11.083], [1.175, 1.815, 13.499], [5.591, 5.197, 11.755], [9.27, 1.555, 6.786], [6.573, 7.714, 6.043], [10.447, 10.383, 12.541], [0.367, 1.914, 6.508], [4.869, 4.063, 5.858], [6.486, 1.828, 11.863], [4.868, 2.918, 8.192], [9.285, 6.987, 6.504], [3.149, 9.836, 9.061], [5.024, 7.793, 16.24], [9.59, 3.572, 8.83], [6.321, 9.27, 5.571], [4.881, 1.55, 11.817], [9.541, 9.507, 8.412], [2.032, 0.689, 11.126], [3.066, 2.214, 6.27], [0.376, 4.521, 10.807], [0.346, 6.641, 6.112], [5.134, 5.619, 19.994], [8.602, 1.296, 20.334], [10.114, 8.323, 14.399], [3.403, 0.655, 23.04], [6.738, 0.721, 20.953], [8.653, 9.746, 22.561], [5.135, 1.672, 19.747], [6.902, 7.341, 24.574], [7.541, 3.71, 18.502], [6.389, 10.317, 15.987], [10.199, 6.256, 20.787], [10.683, 9.391, 18.154], [10.403, 5.902, 23.051], [3.399, 4.528, 24.525], [8.656, 3.238, 24.148], [7.59, 8.593, 19.948], [5.154, 8.489, 24.145], [6.892, 6.075, 20.914], [1.654, 7.018, 22.759], [5.152, 1.773, 22.754], [5.154, 7.02, 22.756], [3.401, 9.779, 24.508], [8.219, 6.174, 15.586], [7.95, 0.385, 17.098], [2.876, 4.81, 15.309], [10.463, 0.951, 20.983], [1.487, 0.287, 18.98], [6.995, 3.842, 16.534], [10.402, 7.34, 24.574], [3.403, 5.902, 23.051], [9.734, 7.466, 18.162], [1.548, 6.538, 20.233], [4.65, 5.634, 18.045], [8.42, 2.755, 13.559], [6.902, 5.905, 23.048], [2.575, 0.936, 17.303], [10.407, 2.088, 24.568], [1.039, 3.195, 19.437], [8.653, 8.492, 24.146], [7.124, 1.669, 18.499], [8.658, 4.497, 22.568], [1.657, 1.772, 22.749], [1.649, 9.744, 22.561], [3.59, 0.978, 20.973], [6.905, 9.784, 24.517], [4.754, 7.667, 19.682], [5.158, 9.745, 22.562], [10.408, 4.53, 24.526], [1.767, 1.585, 20.4], [3.403, 2.085, 24.574], [9.226, 0.123, 18.774], [3.308, 5.771, 20.858], [5.149, 4.494, 22.569], [5.152, 3.238, 24.15], [3.492, 9.572, 17.323], [6.904, 4.531, 24.519], [5.774, 9.136, 20.47], [8.445, 6.859, 19.825], [9.792, 7.234, 16.0], [5.797, 3.642, 19.631], [8.652, 7.021, 22.757], [10.405, 0.653, 23.041], [6.903, 2.091, 24.57], [1.653, 8.488, 24.146], [6.903, 0.655, 23.043], [3.406, 7.338, 24.577], [10.402, 9.782, 24.516], [8.654, 1.772, 22.755], [0.231, 5.282, 15.351], [1.714, 5.592, 18.425], [1.656, 3.237, 24.147], [1.653, 4.493, 22.566], [9.972, 8.311, 12.213], [8.742, 3.154, 19.976], [4.101, 2.6, 12.736], [9.148, 9.309, 16.54], [4.666, 9.638, 15.859], [1.035, 10.27, 16.536], [0.917, 3.971, 17.8], [1.662, 7.169, 16.06], [3.788, 1.076, 15.697], [9.593, 4.027, 17.566], [8.988, 1.539, 15.974], [3.299, 7.339, 17.684], [7.393, 5.789, 18.444], [2.935, 2.746, 14.446], [10.252, 0.066, 14.789], [1.656, 8.155, 19.179], [3.45, 2.08, 18.72], [5.303, 10.326, 19.034], [8.824, 3.843, 15.333], [3.669, 9.2, 14.329], [1.837, 6.346, 13.428], [6.233, 5.91, 16.506]]}, "notes_on_the_results": {"known_limit": "Where our DFT code holds a lanthanide's 4f shell in the core, it uses pslibrary's PAW files with an added f projector. That projector was set by agreement with VASP, so a repeat in VASP isn't wholly independent. "}, "run_times": ["melt and quench of 2 cells with the learned potential PET-MAD, 64 runs (166 atoms): 2,020 to 5,031 s each on 4 vCPUs (AMD EPYC, Intel Xeon).", "r²SCAN relaxation in our DFT code, 128 runs (166 atoms): 117 to 952 s each on 16 vCPUs (AMD EPYC, Intel Xeon).", "HSE06 single point in our DFT code, 4 runs (166 atoms): 514 to 1,185 s each on 16 vCPUs (AMD EPYC, Intel Xeon)."]}